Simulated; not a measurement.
{"formula": "RbVP2O7", "space_group": "P2_1/c", "property": "relaxed structure and formation energy", "method": {"name": "r²SCAN+U (U = 1 eV on V)", "program": "dft", "known_error": "On oxides and halides with a U in our tests, it missed measured formation enthalpies by 0.03 eV per atom and volumes by 1% on average. Its competing phases and elements may have used any of our builds. Put on one zero, their energies agreed within 0.13 meV per atom in nine of ten, but about one magnetic run in fifty ended in another state."}, "notes": ["A learned potential took the relaxation's first steps, and DFT finished it. No distortion of lower symmetry was looked for, except any that an order of spins or orbitals brings, so the crystal may be unstable against one.", "The hull is built from a list of measured and predicted phases of these elements, in the same method. Most of those were relaxed by a learned potential and then loosely by DFT, which in a few left the potential's cell as it was.", "The energies of the metals with a U, and of O₂, F₂ and Cl₂, each have a shift that is fitted to measured formation enthalpies.", "A label such as P1 counts that element's sites, in the structure's order.", "The formation energy is relative to bcc Rb, V's fitted energy, black P (measured enthalpies usually start from red P or else from white P, which lies higher) and O₂'s fitted energy.", "Our list of phases has no other structure of this formula, so none was compared.", "In our tests on oxides, the gap in r²SCAN with a U missed measured ones by 0.5 eV on average, and was about as often too wide as too narrow.", "r²SCAN+U can choose the wrong magnetic order, or give one to a crystal that really has none."], "caution": "Some of these results are doubtful; see the notes after them.", "structure": {"cell": {"a": 7.523, "b": 10.074, "c": 8.27, "beta": 105.79}, "sites": [["Rb", "4e", 0.1839, 0.1846, 0.0494], ["V", "4e", 0.2376, 0.6002, 0.2606], ["P", "4e", 0.1355, 0.5966, 0.8322], ["P", "4e", 0.438, 0.6338, 0.6885], ["O", "4e", 0.0004, 0.5, 0.2751], ["O", "4e", 0.0906, 0.7376, 0.764], ["O", "4e", 0.1484, 0.5889, 0.0164], ["O", "4e", 0.3219, 0.6036, 0.5119], ["O", "4e", 0.3356, 0.5577, 0.811], ["O", "4e", 0.3691, 0.0743, 0.7704], ["O", "4e", 0.4503, 0.7206, 0.237]], "relaxed_in": "r²SCAN+U (U = 1 eV on V)", "before_relaxation": {"source": "a measured one from the Crystallography Open Database", "space_group": "P2_1/c", "cell": {"a": 7.511, "b": 10.035, "c": 8.254, "beta": 105.7}, "sites": [["Rb", "4e", 0.1866, 0.1874, 0.0493], ["V", "4e", 0.2372, 0.6004, 0.2601], ["P", "4e", 0.1337, 0.5958, 0.8315], ["P", "4e", 0.4364, 0.6334, 0.6877], ["O", "4e", 0.0036, 0.5017, 0.274], ["O", "4e", 0.0883, 0.7363, 0.7618], ["O", "4e", 0.1492, 0.5877, 0.0154], ["O", "4e", 0.3229, 0.6051, 0.5107], ["O", "4e", 0.3319, 0.556, 0.8074], ["O", "4e", 0.3703, 0.0747, 0.7694], ["O", "4e", 0.4469, 0.7208, 0.237]]}}, "values": {"formation_energy_eV_per_atom": -2.606, "energy_above_hull_meV_per_atom": 0, "band_gap_eV": 1.5, "gap_is_direct": true, "least_direct_gap_eV": 1.5, "density_g_per_cm3": 3.42, "volume_Å3_per_atom": 13.71, "magnetic_order": "ferromagnetic", "kind_of_order_is_decided_in_this_method": false, "net_moment_μB_per_formula_unit": 2.0, "dimensions_of_bonding": 3, "is_polar": false, "nearest_neighbours_Å": {"P–O": 1.5, "V–O": 1.95, "Rb–O": 2.86}, "neighbours": {"Rb": "10 O at 2.86 to 3.32 Å [1 more O at 3.79 Å]", "V": "6 O at 1.95 to 2.08 Å [VO₆ octahedron, angles 85 to 98°]", "P1 and P2": "4 O at 1.50 to 1.62 Å", "O1, O2 and O6": "1 P at 1.51 to 1.53 Å, 1 V at 1.98 to 2.08 Å (P–O–V 135 to 142°) and 2 Rb at 2.89 to 3.20 Å", "O3 and O4": "1 P at 1.50 to 1.51 Å, 1 V at 1.95 to 2.00 Å (P–O–V 160 to 163°) and 1 Rb at 3.13 to 3.32 Å", "O5": "2 P at 1.61 and 1.62 Å (125° apart) and 1 Rb at 3.26 Å", "O7": "1 P at 1.52 Å, 1 V at 2.06 Å (P–O–V 127°) and 1 Rb at 2.86 Å"}, "shortest_distances_of_other_pairs_Å": {"Rb–P": 3.52, "Rb–V": 3.82}, "lowest_mixture_of_other_formulas": [{"formula": "VPO4", "space_group": "Cmcm", "share_of_atoms": 0.545, "formation_energy_eV_per_atom": -2.574, "structure_is_from": "the Materials Project"}, {"formula": "RbPO3", "space_group": "P2_1/c", "share_of_atoms": 0.455, "formation_energy_eV_per_atom": -2.535, "structure_is_from": "the Materials Project"}], "energy_above_that_mixture_meV_per_atom": -50}, "measured": ["Measured at an unlisted temperature: a = 7.511 Å, b = 10.035 Å, c = 8.254 Å and β = 105.70° (Flörke, Zeitschrift für Kristallographie 191, 137, 1990; COD 8104425). The relaxed volume is 0.7% larger. In the measured cell, the relaxed fractional coordinates put every atom within 0.04 Å of its measured place.", "Measured: volume 13.61 Å³/atom (diffraction)."], "notes_on_the_results": {"notes": ["Through its 6 O, V shares corners with 6 P. Through its 4 O, each P shares corners with 3 V and 1 P (P–O–P 125°). That count leaves out Rb.", "The relaxed crystal is itself among the listed phases, one from the Materials Project, and the Materials Project or the COD lists a sample in its space group.", "The magnetic order is undecided, since the lowest states are too close to rank with confidence.", "The gap depends on the order: in r²SCAN+U and on the same k-points, another state, with opposed spins and no net moment, has a gap that is 0.06 eV wider.", "Occupations of the d shells' natural orbitals, out of 1 for each spin, with U = 1 eV on V: V, majority 0.99 × 2, 0.24, 0.19, 0.14 and minority 0.20, 0.18, 0.10, 0.07, 0.06.", "The electrons with a U may settle in several states, and this is the lowest that a search found in this cell.", "The band gap is direct, at the zone-boundary point k = (0.5, 0, 0). Both edges of the gap belong to the majority spin. The conduction bands are as low at Γ, to within 0.01 eV. Here k is in the reciprocal axes of the conventional cell."]}, "run_times": {"relaxation_and_ground_state": ["The learned potential PET-OMat, first guess at the structure, which DFT may not use (44 atoms): 14 s on 4 vCPUs (Intel Xeon).", "r²SCAN+U single point, 25 runs: from 14 s (44 atoms, 20 k-points, light settings) to 6.4 min (44 atoms, 64 k-points, spin-polarised) on 16 vCPUs (AMD EPYC), summing to 26 min.", "r²SCAN+U single point, 2 runs (44 atoms, 8 k-points, spin-polarised, light settings): 28 to 59 s each on 4 vCPUs (AMD EPYC).", "r²SCAN+U search for the lowest filling of the orbitals, 2 runs (44 atoms, 6 k-points, spin-polarised, light settings): 74 s to 6.9 min each on 4 vCPUs (AMD EPYC).", "r²SCAN+U relaxation (44 atoms, 20 k-points, spin-polarised, 9 steps): 78 s on 16 vCPUs (AMD EPYC).", "r²SCAN+U single point with band energies, 2 runs (44 atoms, 64 k-points, spin-polarised): 91 s (bands at 34 k-points) and 1.7 min (bands at 68 k-points) on 16 vCPUs (AMD EPYC).", "Together these used 8.7 vCPU-hours."]}}